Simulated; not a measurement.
{"formula": "Mg2Pt4B", "space_group": "Cmmm", "property": "relaxed structure and formation energy", "method": {"name": "r²SCAN", "program": "our DFT code", "known_error": "On alloys and other crystals with few anions or none in our tests, it missed measured formation enthalpies by 0.05 eV per atom and volumes by 1.5% on average. Its competing phases and elements may have used any of our builds. Put on one zero, their energies agreed within 0.13 meV per atom in nine of ten, but about one magnetic run in fifty ended in another state."}, "notes": ["A learned potential took the relaxation's first steps, and DFT finished it. No distortion of lower symmetry was looked for, except any that an order of spins or orbitals brings, so the crystal may be unstable against one.", "The values with spin–orbit coupling rest on a further run, with no atom moved. All the others leave it out. In our tests on six compounds, our DFT code and VASP differed by 0.01 eV per atom on average in the coupling's effect on the formation energy.", "The hull is built from a list of measured and predicted phases of these elements, in the same method. Most of those were relaxed by a learned potential and then loosely by DFT, which in a few left the potential's cell as it was.", "In our tests the cohesive energies of 22 transition metals missed by 0.4 eV per atom on average, and a compound carries its elements' errors in proportion.", "The states at the Fermi level are averaged over about 0.1 eV.", "A label such as Pt1 counts that element's sites, in the structure's order.", "The formation energy is relative to hcp Mg, fcc Pt and α-rhombohedral B.", "Our list of phases has no other structure of this formula, so none was compared."], "caution": "Some of these results are doubtful; see the notes after them.", "structure": {"cell": {"a": 4.17, "b": 11.898, "c": 4.209}, "sites": [["Mg", "4i", 0, 0.3412, 0], ["Pt", "2a", 0, 0, 0], ["Pt", "2c", 0.5, 0, 0.5], ["Pt", "4j", 0, 0.1758, 0.5], ["B", "2d", 0, 0, 0.5]], "relaxed_in": "r²SCAN", "before_relaxation": {"source": "a calculated one from the Open Quantum Materials Database", "space_group": "Cmmm", "cell": {"a": 4.207, "b": 11.967, "c": 4.233}, "sites": [["Mg", "4i", 0, 0.3416, 0], ["Pt", "2a", 0, 0, 0], ["Pt", "2c", 0.5, 0, 0.5], ["Pt", "4j", 0, 0.1761, 0.5], ["B", "2d", 0, 0, 0.5]]}}, "values": {"formation_energy_eV_per_atom": -0.642, "energy_above_hull_meV_per_atom": 71, "cohesive_energy_eV_per_atom": 5.26, "band_gap_eV": 0.0, "states_at_fermi_level_per_eV_per_atom": 0.27, "unenhanced_sommerfeld_coefficient_mJ_per_K2_per_mol_of_atoms": 0.65, "density_g_per_cm3": 13.36, "volume_Å3_per_atom": 14.92, "magnetic_order": "none", "formation_energy_with_spin_orbit_eV_per_atom": -0.605, "band_gap_with_spin_orbit_eV": 0.0, "states_at_fermi_level_with_spin_orbit_per_eV_per_atom": 0.28, "dimensions_of_bonding": 3, "is_polar": false, "nearest_neighbours_Å": {"Pt–B": 2.08, "Mg–Pt": 2.81}, "neighbours": {"Mg": "10 Pt at 2.81 to 2.97 Å and 2 Mg at 3.01 Å [cuboctahedron]", "Pt1": "2 B at 2.10 Å (180° apart), 4 Mg at 2.81 Å and 8 Pt (4 at 2.96 and 4 at 2.97 Å)", "Pt2": "2 B at 2.08 Å (180° apart), 4 Mg at 2.83 Å and 8 Pt (4 at 2.95 and 4 at 2.96 Å)", "Pt3": "1 B at 2.09 Å, 6 Pt (2 at 2.73, 2 at 2.95 and 2 at 2.97 Å) and 6 Mg (2 at 2.88 and 4 at 2.97 Å)", "B": "6 Pt (2 at 2.08, 2 at 2.09 and 2 at 2.10 Å) [BPt₆ octahedron]"}, "lowest_mixture_of_other_formulas": [{"formula": "Mg2Pt6B", "space_group": "Fm-3m", "share_of_atoms": 0.665, "formation_energy_eV_per_atom": -0.702, "structure_is_from": "Alexandria"}, {"formula": "MgPt", "space_group": "P4/mmm", "share_of_atoms": 0.256, "formation_energy_eV_per_atom": -0.912, "structure_is_by_analogy": true}, {"formula": "MgB7", "space_group": "Imma", "share_of_atoms": 0.079, "formation_energy_eV_per_atom": -0.16, "structure_is_from": "the Materials Project"}], "energy_above_that_mixture_meV_per_atom": 71}, "notes_on_the_results": {"notes": ["In a separate calculation of its elastic constants at 0 K, a strain lowered the structure's energy, so it came out mechanically unstable. These values are for it undistorted.", "No lower state came from starting with parallel spins."]}, "run_times": {"relaxation_and_ground_state": ["The learned potential PET-MAD, first guess at the structure, which DFT may not use (7 atoms): 11 s on 4 vCPUs (Intel Xeon).", "Our DFT code, r²SCAN single point, 5 runs (7 atoms): from 6 s (120 k-points, spin-polarised) to 16 s (288 k-points, spin-polarised, light settings) on 4 vCPUs, summing to 52 s.", "Our DFT code, r²SCAN relaxation, 2 runs (7 atoms): 5 s (420 k-points, 5 steps) and 7 s (864 k-points, 4 steps) on 16 vCPUs (AMD EPYC).", "Our DFT code, r²SCAN single point with band energies (7 atoms, 480 k-points, bands at 351 k-points): 5 s on 16 vCPUs (AMD EPYC).", "Our DFT code, r²SCAN single point with density of states (7 atoms, 300 k-points, 2,400-point k-mesh for the density of states): 5 s on 16 vCPUs (AMD EPYC).", "Our DFT code, r²SCAN+SOC single point with density of states (7 atoms, 300 k-points, 2,400-point k-mesh for the density of states): 23 s on 16 vCPUs (Intel Xeon).", "Together these used 16 vCPU-minutes."]}}